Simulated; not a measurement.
{"formula": "LaIrSe3", "space_group": "Pnma", "property": "spin–orbit splittings at the band edges", "method": {"name": "r²SCAN with spin–orbit coupling", "program": "dft", "known_error": "In our tests on 11 semiconductors with no atom heavier than tellurium, r²SCAN's split-off energies were typically 5% under the measured ones (in Carrier and Wei, arXiv:cond-mat/0403409), while its gaps are usually too narrow, and its spin splittings have had only one test against measurement (Sakano et al., arXiv:1205.3005)."}, "notes": ["The bands, and so the gap, were made self-consistent with spin–orbit coupling, with no atom moved.", "The crystal has an inversion, which with time reversal keeps every level twofold, so no band's spins are split.", "Coordinates of k are in the reciprocal axes of the conventional cell."], "structure": {"cell": {"a": 8.265, "b": 3.998, "c": 13.565}, "sites": [["La", "4c", 0.1096, 0.25, 0.1705], ["Ir", "4c", 0.3253, 0.25, 0.9526], ["Se", "4c", 0.0045, 0.25, 0.4009], ["Se", "4c", 0.1764, 0.25, 0.7893], ["Se", "4c", 0.3465, 0.25, 0.5006]], "relaxed_in": "r²SCAN", "starting_structure": "a calculated one from the Open Quantum Materials Database"}, "values": {"r²SCAN_gap_without_the_coupling_eV": 0.74, "r²SCAN_gap_with_the_coupling_eV": 0.71, "valence_top_at": "near k = (0.21, 0, 0.25)", "conduction_bottom_at": "Γ", "valence_spin_splitting_meV": 0, "valence_spin_splitting_coefficient_α_eV_Å": 0, "conduction_spin_splitting_meV": 0, "conduction_spin_splitting_coefficient_α_eV_Å": 0}, "ground_state": {"method": "r²SCAN", "program": "dft", "energy_above_hull_meV_per_atom": 26, "magnetic_order": "none"}, "notes_on_the_results": {"notes": ["Without the coupling, neither edge is a threefold level that lies clear of the other bands, so no split-off energy is given.", "The remaining notes are on the crystal's structure and ground state.", "At its size, the gap in r²SCAN is typically 20 to 40% too narrow, by our tests, and can be under half the real one."]}, "run_times": {"this_property": ["r²SCAN+SOC single point with band energies (20 atoms, 36 k-points, with a search for the band edges over many further k-points): 35 s on 16 vCPUs (AMD EPYC)."]}}